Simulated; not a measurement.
{"material": "amorphous SiO₂/largely crystalline HfO₂ with an oxide layer of 50% Po and 50% Th", "family": "dipole layers between amorphous silica and largely crystalline hafnia", "design": {"dopant": "Th", "codopant": "Po", "share": 50}, "added_cations_1e14_per_cm2": {"Po": 3.63, "Th": 3.63}, "method": "Learned potentials made this structure. NEP89 quenched the two films, and PET-MAD relaxed them, and then, with every mass set to 25 u, melted the middle of the stack at 5000 K, held it at 3200 K for 4.5 ps, cooled it to 1400 K in 9 ps and then to 100 K, and relaxed it. r²SCAN at 500 eV (PAW, Γ point, dipole correction) then relaxed it for up to 12 steps, towards 0.12 eV/Å. Atoms tagged 0 stayed where the potentials put them, and those tagged 2 moved as one body. The undoped stacks' and crystalline oxides' values were calculated beforehand in the DFT code, with the same PAW files. A threshold shift is the vacuum step of a blank, which is the same stack with a layer of HfO₂, less this stack's.", "check_against_measurements": "This method missed its check: for six elements, differences between mean shifts were 0.32 V off, where 0.25 was allowed and predicting no change gives 0.44. That supports a large change's direction, and not its size. The other quantities are unchecked. No measured shift was compared for Po. No measured shift was compared for Th.", "limits": "There is no silicon channel, gate metal or fixed charge, and the layer was put at the interface by hand. The potentials have no explicit long-range electrostatics. PET-MAD's energies favour large dipoles more than r²SCAN's do, so it probably exaggerates differences between layers. The slab's free faces can set its gap. The melt's height is fixed by an assumed volume for each oxide, which the added thickness mostly repeats.", "note": "This is one small glass. Its step scatters from glass to glass by 0.6 to 1.2 V, depending on the layer, so only the mean of many is a prediction. A state's shares are as the DFT code divides it among the atoms, and another division would give other shares.", "zero_of_the_shifts": "The blank only adds HfO₂ to HfO₂, which should shift nothing, yet its vacuum step lies 0.26 ± 0.05 V from that of the stack with no layer, for an unknown cause. So the zero of these shifts is unsure by about that much, and those from the blank were mostly more negative than the measured ones.", "threshold_shift_of_all_cells_V": {"mean": -0.834, "standard_error": 0.07, "cells": 127, "mean_from_the_stack_with_no_layer": -0.569}, "r2SCAN": {"vacuum_step_hafnia_less_silica_eV": 0.645, "slab_gap_eV": 1.773, "highest_filled_state_shares": {"O": 0.95, "Si": 0.0, "Hf": 0.05, "Po": 0.0, "Th": 0.0}, "lowest_empty_state_shares": {"O": 0.48, "Si": 0.05, "Hf": 0.0, "Po": 0.46, "Th": 0.0}, "threshold_shift_V": -1.379, "largest_force_left_eV_per_angstrom": 0.202, "dopants": {"Po": {"effective_coordination_number": 3.84, "oxygen_bond_angstrom": 2.09, "share_of_its_oxygens_on_Si": 0.33, "share_of_its_oxygens_on_Hf": 0.6}, "Th": {"effective_coordination_number": 5.69, "oxygen_bond_angstrom": 2.328, "share_of_its_oxygens_on_Si": 0.33, "share_of_its_oxygens_on_Hf": 0.61}}, "Si_O_Si_bridges": 40, "oxygens_on_one_Si": 16, "O_O_bonds": 0}, "structure_from_the_learned_potentials": {"cell_angstrom": [10.5, 10.5, 30.0], "elements": "O O Si O O O O O O O Si O O O Si Si O O Si Si O O Si Si O O Si O Si Si O Si Si Si Si Si O Si Si O Si O Si O O O O O Si O O O O O O Si O O O O O O O Si O O Si O O O O O O Hf Hf Hf O O O Hf O O O O O Hf O O O Hf Hf Hf O O O Hf O O O O O Hf O O O O O O O Hf O O O O Hf O Hf O O Hf Hf O O O Hf O O O O O Hf O Hf Hf Hf Hf O Hf O O O Hf O Hf Po O O Th O O O Th O Po O Po Th O O O O Po O O O O Th O", "tags": "101000101101001011110110100000111000111111111010111100001000001000010111221122212111221111121222212112122121221211111212211122222221111211122221111111111111111111111111", "positions_angstrom": [[8.894, 8.807, 10.309], [10.096, 2.97, 6.31], [0.874, 10.214, 13.749], [10.276, 7.886, 8.433], [8.275, 9.634, 7.79], [0.673, 5.413, 7.551], [7.956, 5.161, 10.84], [6.567, 9.819, 5.645], [1.434, 6.293, 9.964], [9.833, 7.122, 17.155], [7.968, 6.648, 6.659], [9.656, 4.734, 13.088], [10.433, 0.871, 7.854], [6.603, 4.826, 8.651], [7.324, 6.644, 14.367], [10.237, 1.318, 6.3], [7.342, 5.0, 14.287], [2.646, 9.516, 19.138], [8.313, 2.143, 11.472], [10.194, 6.265, 13.574], [8.426, 7.992, 5.803], [3.071, 3.139, 11.012], [8.503, 3.909, 13.966], [3.906, 7.888, 8.209], [3.384, 0.395, 10.473], [9.047, 0.356, 5.675], [1.273, 0.52, 8.685], [5.052, 3.951, 6.829], [8.095, 9.594, 6.177], [8.754, 8.41, 8.741], [7.979, 2.595, 13.035], [3.765, 9.354, 11.046], [3.231, 1.945, 9.955], [2.573, 0.771, 6.145], [4.541, 2.48, 7.28], [5.128, 10.182, 6.31], [3.77, 1.117, 16.186], [3.332, 0.318, 19.884], [9.831, 10.013, 10.949], [0.868, 8.779, 14.557], [6.683, 4.312, 10.198], [7.011, 7.122, 15.893], [4.016, 4.125, 11.904], [3.082, 5.556, 12.01], [9.035, 3.283, 15.322], [2.347, 10.496, 7.581], [9.809, 2.746, 11.203], [4.578, 6.407, 8.06], [2.025, 6.712, 11.464], [0.606, 6.68, 12.286], [5.326, 4.596, 11.017], [4.643, 9.687, 12.341], [7.896, 7.128, 8.228], [5.435, 1.147, 6.992], [3.135, 2.264, 6.484], [9.962, 4.317, 7.272], [8.612, 0.593, 11.214], [4.354, 2.448, 8.886], [2.32, 7.533, 7.97], [6.473, 6.124, 6.302], [8.878, 5.3, 6.549], [1.109, 0.936, 5.465], [4.22, 8.546, 9.679], [0.96, 6.769, 8.445], [9.624, 3.639, 8.719], [4.681, 8.892, 7.195], [5.628, 5.337, 7.452], [1.794, 1.946, 9.226], [3.78, 10.468, 5.386], [0.079, 9.863, 12.359], [7.251, 0.061, 20.352], [0.603, 10.189, 9.917], [5.775, 5.628, 22.604], [7.029, 2.126, 24.185], [6.519, 9.01, 16.686], [8.68, 0.17, 19.052], [8.498, 5.63, 22.79], [5.775, 2.127, 22.603], [5.737, 0.377, 24.56], [3.446, 7.527, 18.909], [5.736, 7.383, 24.559], [7.237, 4.218, 20.805], [9.224, 2.142, 19.252], [0.003, 0.781, 14.638], [0.483, 3.879, 24.551], [9.614, 7.378, 23.078], [4.603, 7.373, 20.868], [1.96, 0.663, 20.717], [9.961, 0.308, 20.864], [3.275, 3.593, 19.414], [5.378, 1.857, 17.31], [7.032, 9.125, 24.185], [9.838, 0.737, 17.221], [3.25, 2.129, 22.799], [5.778, 9.123, 22.601], [9.612, 3.878, 23.077], [0.483, 0.378, 24.552], [7.255, 7.378, 20.568], [8.499, 9.127, 22.791], [7.774, 8.772, 18.355], [1.504, 3.559, 15.96], [4.362, 7.381, 23.089], [1.474, 2.487, 18.642], [8.179, 7.376, 24.608], [2.924, 3.878, 24.611], [0.583, 6.108, 14.858], [5.736, 3.881, 24.56], [1.929, 7.403, 20.371], [8.177, 3.878, 24.603], [1.774, 9.127, 24.185], [9.874, 3.933, 20.962], [0.482, 7.378, 24.552], [6.39, 10.263, 14.974], [1.854, 3.745, 20.863], [5.983, 5.711, 20.499], [4.947, 6.006, 18.629], [0.454, 2.196, 20.456], [0.526, 5.622, 22.595], [10.089, 5.387, 18.947], [1.776, 5.626, 24.184], [7.031, 5.628, 24.184], [5.161, 8.789, 18.525], [4.488, 10.427, 20.916], [4.301, 3.664, 17.53], [9.613, 0.379, 23.079], [3.247, 9.131, 22.799], [2.923, 0.379, 24.614], [3.248, 5.63, 22.798], [0.522, 2.126, 22.597], [8.179, 0.377, 24.606], [4.364, 0.379, 23.09], [3.938, 1.533, 18.982], [8.84, 7.248, 19.139], [0.928, 9.188, 20.537], [6.05, 9.033, 20.396], [4.364, 3.881, 23.088], [6.824, 3.277, 18.046], [8.402, 3.973, 19.344], [4.526, 4.177, 20.807], [0.524, 9.124, 22.597], [8.496, 2.128, 22.791], [1.776, 2.128, 24.183], [2.922, 7.378, 24.612], [0.898, 5.56, 20.54], [9.912, 4.623, 10.552], [10.159, 9.099, 18.99], [7.174, 2.75, 10.472], [1.157, 5.543, 16.913], [8.593, 9.303, 15.793], [4.166, 5.757, 15.654], [4.637, 8.621, 15.871], [8.236, 1.128, 15.476], [9.962, 7.312, 20.89], [10.472, 8.957, 16.516], [2.599, 8.227, 11.546], [4.15, 7.356, 14.437], [1.488, 1.608, 16.508], [4.413, 3.211, 13.157], [6.008, 7.107, 13.515], [8.786, 7.091, 13.751], [2.278, 7.421, 17.292], [5.858, 5.048, 17.047], [7.508, 5.732, 18.602], [6.97, 0.534, 17.501], [2.375, 5.372, 18.962], [6.079, 2.281, 15.506], [4.594, 0.983, 14.035], [2.364, 0.364, 13.758]]}, "structure_after_r2SCAN": {"cell_angstrom": [10.5, 10.5, 30.0], "elements": "O O Si O O O O O O O Si O O O Si Si O O Si Si O O Si Si O O Si O Si Si O Si Si Si Si Si O Si Si O Si O Si O O O O O Si O O O O O O Si O O O O O O O Si O O Si O O O O O O Hf Hf Hf O O O Hf O O O O O Hf O O O Hf Hf Hf O O O Hf O O O O O Hf O O O O O O O Hf O O O O Hf O Hf O O Hf Hf O O O Hf O O O O O Hf O Hf Hf Hf Hf O Hf O O O Hf O Hf Po O O Th O O O Th O Po O Po Th O O O O Po O O O O Th O", "tags": "101000101101001011110110100000111000111111111010111100001000001000010111221122212111221111121222212112122121221211111212211122222221111211122221111111111111111111111111", "positions_angstrom": [[8.873, 8.779, 10.303], [10.096, 2.97, 6.31], [0.89, 10.338, 13.626], [10.276, 7.886, 8.433], [8.275, 9.634, 7.79], [0.673, 5.413, 7.551], [8.007, 5.148, 10.788], [6.567, 9.819, 5.645], [1.42, 6.245, 9.931], [9.676, 6.865, 16.984], [7.968, 6.648, 6.659], [9.643, 4.664, 13.109], [10.433, 0.871, 7.854], [6.603, 4.826, 8.651], [7.206, 6.568, 14.198], [10.237, 1.318, 6.3], [7.252, 4.922, 14.12], [2.612, 9.29, 18.911], [8.313, 2.114, 11.432], [10.11, 6.236, 13.497], [8.426, 7.992, 5.803], [3.068, 3.17, 10.975], [8.445, 3.848, 13.945], [3.906, 7.888, 8.209], [3.355, 0.39, 10.433], [9.047, 0.356, 5.675], [1.273, 0.52, 8.685], [5.052, 3.951, 6.829], [8.095, 9.594, 6.177], [8.754, 8.41, 8.741], [7.961, 2.547, 12.981], [3.713, 9.343, 11.015], [3.215, 1.956, 9.947], [2.573, 0.771, 6.145], [4.541, 2.48, 7.28], [5.128, 10.182, 6.31], [3.785, 0.974, 15.996], [3.299, 0.088, 19.655], [9.811, 9.987, 10.923], [1.106, 9.036, 14.57], [6.693, 4.327, 10.198], [6.909, 6.983, 15.741], [4.012, 4.153, 11.878], [3.05, 5.572, 11.972], [8.909, 3.251, 15.332], [2.347, 10.496, 7.581], [9.815, 2.697, 11.175], [4.578, 6.407, 8.06], [1.973, 6.701, 11.432], [0.512, 6.615, 12.174], [5.325, 4.626, 10.984], [4.604, 9.63, 12.292], [7.896, 7.128, 8.228], [5.435, 1.147, 6.992], [3.135, 2.264, 6.484], [9.962, 4.317, 7.272], [8.582, 0.562, 11.161], [4.354, 2.448, 8.886], [2.32, 7.533, 7.97], [6.473, 6.124, 6.302], [8.878, 5.3, 6.549], [1.109, 0.936, 5.465], [4.207, 8.54, 9.667], [0.96, 6.769, 8.445], [9.624, 3.639, 8.719], [4.681, 8.892, 7.195], [5.628, 5.337, 7.452], [1.782, 1.955, 9.21], [3.78, 10.468, 5.386], [0.059, 9.792, 12.312], [7.23, -0.16, 20.176], [0.585, 10.174, 9.892], [5.75, 5.397, 22.368], [7.004, 1.895, 23.95], [6.483, 8.87, 16.522], [8.658, -0.057, 18.904], [8.473, 5.399, 22.555], [5.75, 1.896, 22.368], [5.712, 0.146, 24.325], [3.417, 7.3, 18.695], [5.711, 7.152, 24.324], [7.217, 3.998, 20.587], [9.204, 1.913, 18.956], [-0.087, 0.904, 14.388], [0.458, 3.648, 24.316], [9.589, 7.147, 22.843], [4.57, 7.154, 20.627], [1.929, 0.456, 20.467], [9.94, 0.09, 20.621], [3.231, 3.393, 19.192], [5.373, 1.697, 17.197], [7.007, 8.894, 23.95], [9.985, 0.411, 17.012], [3.225, 1.898, 22.564], [5.753, 8.892, 22.366], [9.587, 3.647, 22.842], [0.458, 0.147, 24.317], [7.216, 7.139, 20.347], [8.474, 8.896, 22.556], [7.731, 8.581, 18.179], [1.439, 3.47, 15.699], [4.337, 7.15, 22.854], [1.433, 2.344, 18.388], [8.154, 7.145, 24.373], [2.899, 3.647, 24.376], [0.562, 6.297, 14.745], [5.711, 3.65, 24.325], [1.909, 7.189, 20.168], [8.152, 3.647, 24.368], [1.75, 8.896, 23.95], [9.84, 3.682, 20.725], [0.457, 7.147, 24.317], [6.414, 10.182, 14.797], [1.825, 3.522, 20.64], [5.951, 5.475, 20.282], [4.95, 5.826, 18.389], [0.428, 1.985, 20.224], [0.501, 5.391, 22.36], [10.071, 5.153, 18.758], [1.751, 5.395, 23.948], [7.006, 5.397, 23.949], [5.134, 8.596, 18.306], [4.461, 10.195, 20.67], [4.265, 3.482, 17.328], [9.588, 0.148, 22.844], [3.222, 8.9, 22.564], [2.898, 0.148, 24.379], [3.223, 5.399, 22.562], [0.497, 1.895, 22.362], [8.154, 0.146, 24.371], [4.339, 0.148, 22.855], [3.892, 1.317, 18.762], [8.785, 7.015, 18.927], [0.907, 8.956, 20.322], [6.027, 8.802, 20.192], [4.339, 3.65, 22.853], [6.764, 3.068, 17.895], [8.375, 3.744, 19.133], [4.497, 3.958, 20.557], [0.5, 8.892, 22.362], [8.471, 1.896, 22.556], [1.752, 1.897, 23.948], [2.897, 7.147, 24.377], [0.877, 5.352, 20.34], [9.925, 4.557, 10.548], [10.136, 8.847, 18.768], [7.176, 2.755, 10.448], [1.036, 5.355, 16.767], [8.581, 9.153, 15.632], [4.195, 5.659, 15.506], [4.585, 8.582, 15.682], [8.248, 0.988, 15.394], [9.944, 7.083, 20.658], [10.426, 8.71, 16.406], [2.52, 8.224, 11.473], [4.06, 7.259, 14.355], [1.523, 1.5, 16.271], [4.423, 3.253, 13.115], [5.884, 7.031, 13.368], [8.678, 7.023, 13.597], [2.202, 7.221, 17.092], [5.833, 4.842, 16.842], [7.49, 5.487, 18.36], [6.979, 0.368, 17.343], [2.358, 5.182, 18.748], [6.074, 2.179, 15.386], [4.629, 0.947, 13.927], [2.325, 0.596, 13.53]]}, "run_times": ["melt and quench of 2 cells with the learned potential PET-MAD, 64 runs (168 atoms): 4,283 to 6,099 s each on 4 vCPUs (AMD EPYC).", "r²SCAN relaxation, 128 runs (168 atoms): 510 to 3,477 s each on 16 vCPUs (AMD EPYC, Intel Xeon).", "HSE06 single point, 4 runs (168 atoms): 760 to 1,526 s each on 16 vCPUs (AMD EPYC, Intel Xeon)."]}